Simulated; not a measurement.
{"stack_from_the_bottom_up": "Mo(110) | Al3Nb(112)", "subject": "The electrical resistance and the adhesion of a clean, sharp join of two conductors, as at the floor of a via in a chip's wiring.", "series": ["Sharp joins with Mo(110) (what changes is the other conductor, and with it the match of the lattices)", "Sharp joins with Al3Nb(112) (what changes is the other conductor, and with it the match of the lattices)"], "method": {"structure": "Plane-wave PAW r²SCAN in our DFT code, at 0 K, with a smooth cutoff centred on 450 eV and no spin–orbit coupling. The slab has 120 atoms and 83 Å², with vacuum beyond it and a dipole correction. Its crystals share one plane lattice, at which each bulk was relaxed along the normal. Each lead's outer planes keep that bulk's spacing, and the upper ones move as one block. The rest was relaxed with 10 k-points in the plane and 0.2 eV of Gaussian smearing, without spin.", "search": "The learned potentials PET-MAD-XS and PET-MAD proposed forms, in 360 relaxations and short anneals. Those varied each crystal's translation and twin, and the number of each lead's atoms at its face (by whole formula units), which come from or go to its bulk. 2 of 2 independent searches ended within 0.01 J/m² of PET-MAD's lowest. r²SCAN relaxed 4 forms, and the lowest that kept both leads' crystals whole is given, whose start PET-MAD had put 0.02 J/m² over its own. The faces, their terminations and orientation, and the repeat were chosen, and not searched. The interfaces were kept sharp, so mixing and reaction weren't tried.", "resistance": "Landauer transmission at zero bias between two semi-infinite perfect crystals, from plane-wave PAW DFT in our DFT code, in r²SCAN, PBEsol and LAK (the meta-GGA of Lebeda, Aschebrock and Kümmel), all on one structure. The junction's potential comes from a slab of 240 atoms, with about 15 Å or more of each crystal, k-points that span 57 Å or more, Fermi–Dirac occupations at 300 K and no search for lower electronic states. Each crystal's potential comes from a bulk run of its own. The plane waves fade out smoothly around 450 eV in r²SCAN, 300 eV in PBEsol and 570 eV in LAK. The conductance per area, G, is averaged over the electrons' energies at 300 K, with the atoms at rest, and is summed over 651 inequivalent k-points in r²SCAN, which the program refined. With G₁ and G₂ the perfect crystals' ballistic conductances, the specific resistance is 1/G − (1/G₁ + 1/G₂)/2, a formula that takes the arriving electrons' directions to be randomised. 1 fΩ m² is 10⁻¹⁵ Ω m².", "adhesion": "The work of adhesion parts two materials. A bare lead is left with a perfect, pure face, for which any atoms come from or go to its bulk. Each half keeps the stack's plane lattice, and was shaken and relaxed by r²SCAN, with no search for reconstructions. The energies are single points with 22 k-points and 0.15 eV of smearing, extrapolated to none, each with a search for lower electronic states, which tries other magnetic orders in r²SCAN only. PBEsol and RPBE use r²SCAN's structures, scaled evenly to their own mean volume of the two leads."}, "checks_and_errors": {"resistance": "This method missed its lab check. On sharp joins of 27 pairs of elemental metals, the main method differed from the resistances measured in cold, mostly sputtered multilayers by a factor of 1.8 on average, with 16 too high, and several off by over threefold. A magnet counted by a quarter of the sum of its two spins' resistances. Without the 4 pairs that mix most in those samples the mean factor was 1.6. Where two pairs' measurements differ by over 75%, it ordered them rightly 83% of the time. Through a layer of h-BN it was many orders of magnitude under the one measurement, whose transferred sheet may not have been in clean contact. We found no usable measurement for a conducting liner, a residue or a compound's join. As a second code, SIESTA with TBtrans repeated 88 of our smaller junctions in PBEsol, on the same structures and by the same formula. Of those, 53 had a liner or residue, and 81 were drawn at random. It gave no result on 2 more. It hadn't finished 2 more. Our DFT code's whole resistance differed from SIESTA's by a median 1.9%, and by at most 17%.", "adhesion": "Works of adhesion missed our lab check, on 12 similar pairs, nearly all with Cu. Clean cells at 0 K differed from the measurements, most of which were made hot, by 99% of their size on average (10 too high).", "our_tests_of_these_stacks": "In 12 stacks, longer leads with refined k-points moved the resistance by under 4%, but by 9% through graphene. In eight, denser k-points moved the work by under 1%. Relaxing 4 Å more of each lead moved the work by up to 3%, and the resistance by up to 4% in six joins and by 5, 9 and 21% through three crystalline films. In 12 joins drawn at random, a search of twice the effort from another seed found a form over 0.01 J/m² lower once, by 0.02 J/m². Another orientation can change both values far more. ", "limits": "A real join is often rough, mixed or contaminated. A small repeat has no widely spaced misfit dislocations, and fixes the crystals' orientation and strain."}, "layers_in_r²SCAN": {"lower Mo": {"crystal": "bcc", "surface_cells": 12, "principal_strains_in_the_plane_percent": [-0.3, -0.7], "strain_along_the_normal_percent": 0.4}, "upper Al3Nb": {"crystal": "D022", "surface_cells": 3, "principal_strains_in_the_plane_percent": [0.7, 0.3], "strain_along_the_normal_percent": -0.2, "least_angle_between_its_closest_rows_and_those_of_the_crystal_below_deg": 0}, "atoms_added_to_the_lower_and_the_upper_lead's_perfect_face": [0, 0]}, "resistance": {"by_method": {"r²SCAN": {"specific_resistance_fOhm_m2": 9.27, "conductance_per_fOhm_m2": 0.06816, "perfect_crystal's_ballistic_conductance_per_fOhm_m2": {"lower Mo": 1.17, "upper Al3Nb": 0.1}, "percent_of_channels_reflected": {"lower Mo": 94.2, "upper Al3Nb": 32.1}, "percent_that_must_reflect_for_want_of_a_channel_at_the_same_wavevector_of_this_cell": {"lower Mo": 91.0, "upper Al3Nb": 0.0}, "program's_estimate_of_the_k_sum's_error_in_the_conductance_percent": 0.9}, "PBEsol": {"specific_resistance_fOhm_m2": 8.25, "conductance_per_fOhm_m2": 0.07562, "perfect_crystal's_ballistic_conductance_per_fOhm_m2": {"lower Mo": 1.22, "upper Al3Nb": 0.11}, "percent_of_channels_reflected": {"lower Mo": 93.8, "upper Al3Nb": 31.0}, "percent_that_must_reflect_for_want_of_a_channel_at_the_same_wavevector_of_this_cell": {"lower Mo": 91.0, "upper Al3Nb": 0.0}, "change_in_the_resistance_on_every_other_k_point_percent": 5.3}, "LAK": {"specific_resistance_fOhm_m2": 9.64, "conductance_per_fOhm_m2": 0.0662, "perfect_crystal's_ballistic_conductance_per_fOhm_m2": {"lower Mo": 1.11, "upper Al3Nb": 0.0997}, "percent_of_channels_reflected": {"lower Mo": 94.1, "upper Al3Nb": 33.6}, "percent_that_must_reflect_for_want_of_a_channel_at_the_same_wavevector_of_this_cell": {"lower Mo": 91.0, "upper Al3Nb": 0.0}, "change_in_the_resistance_on_every_other_k_point_percent": 0.0}}, "range_across_methods_as_percent_of_their_mean": 15.3, "what_it_adds_to_a_via_of_10_by_10_nm_in_r²SCAN_ohm": 92.7, "specific_resistance_if_the_join_scattered_every_electron_at_random_from_r²SCAN's_leads_fOhm_m2": 5.41}, "adhesion": {"lower Mo | upper Al3Nb": {"work_of_adhesion_J_m2": {"r²SCAN": 4.16, "PBEsol": 4.33, "RPBE": 3.59}, "work_functions_of_the_parted_faces_in_r²SCAN_eV": {"lower half": 4.55, "upper half": 4.29}}}, "with_copper_for_comparison": {"Cu(111) | Mo(110)": {"specific_resistance_fOhm_m2": {"r²SCAN": 1.46, "PBEsol": 1.39, "LAK": 1.53}, "work_of_adhesion_J_m2": {"r²SCAN": 3.58, "PBEsol": 3.82, "RPBE": 2.85}}, "Cu(111) | Al3Nb(112)": {"specific_resistance_fOhm_m2": {"r²SCAN": 7.1, "PBEsol": 6.46, "LAK": 7.67}, "work_of_adhesion_J_m2": {"r²SCAN": 2.85, "PBEsol": 3.02, "RPBE": 2.24}}}, "bonds_and_charges_in_r²SCAN": {"lower Mo | upper Al3Nb": {"spacing_of_the_two_first_layers_A": 2.29, "their_ranges_of_heights_A": [0.15, 0.25], "pairs_of_the_two_materials": {"Mo-Al": {"shortest_A": 2.63, "within_3.19_A": {"per_nm2": 30.0, "mean_A": 2.81}}, "Mo-Nb": {"shortest_A": 2.71, "within_3.48_A": {"per_nm2": 13.2, "mean_A": 3.01}}}, "atoms_at_the_interface": {"lower Mo": {"Mo": {"atoms": 12, "mean_bader_charge_e": -0.27}}, "upper Al3Nb": {"Al": {"atoms": 9, "mean_bader_charge_e": 0.37}, "Nb": {"atoms": 3, "mean_bader_charge_e": -0.14}}}}, "the leads' deeper relaxed planes": {"lower Mo": {"Mo": {"atoms": 24, "mean_bader_charge_e": 0.01}}, "upper Al3Nb": {"Al": {"atoms": 18, "mean_bader_charge_e": 0.16}, "Nb": {"atoms": 6, "mean_bader_charge_e": -0.48}}}, "net_bader_charge_e_per_nm2": {"lower Mo": -3.7, "upper Al3Nb": 3.7}}, "notes": ["In r²SCAN, PBEsol and LAK: a crystal has few channels. "], "structure": {"about": "The relaxed slab. Its first 24 atoms and its next 24 are perfect crystal, which the lower and the upper lead continue.", "cell_A": [[5.4401, 0.0, 0.0], [0.0, 15.3295, 0.0], [0.0, 0.0, 34.0]], "atoms_A": [["Mo", 3.627, 5.11, 8.738], ["Mo", 2.72, 7.665, 8.738], ["Mo", 1.813, 10.22, 8.738], ["Mo", 0.907, 12.775, 8.738], ["Mo", 0.0, 0.0, 8.738], ["Mo", 4.533, 2.555, 8.738], ["Mo", 0.907, 5.11, 8.738], ["Mo", 0.0, 7.665, 8.738], ["Mo", 4.533, 10.22, 8.738], ["Mo", 3.627, 12.775, 8.738], ["Mo", 2.72, 0.0, 8.738], ["Mo", 1.813, 2.555, 8.738], ["Mo", 4.533, 6.387, 6.5], ["Mo", 3.627, 8.942, 6.5], ["Mo", 2.72, 11.497, 6.5], ["Mo", 1.813, 14.052, 6.5], ["Mo", 0.907, 1.277, 6.5], ["Mo", 0.0, 3.832, 6.5], ["Mo", 1.813, 6.387, 6.5], ["Mo", 0.907, 8.942, 6.5], ["Mo", 0.0, 11.497, 6.5], ["Mo", 4.533, 14.052, 6.5], ["Mo", 3.627, 1.277, 6.5], ["Mo", 2.72, 3.832, 6.5], ["Al", 0.294, 5.884, 24.64], ["Al", 0.294, 0.774, 24.64], ["Al", 0.294, 10.994, 24.64], ["Al", 4.375, 3.329, 24.64], ["Al", 4.375, 13.549, 24.64], ["Al", 4.375, 8.439, 24.64], ["Al", 1.653, 3.329, 24.64], ["Al", 1.653, 13.549, 24.64], ["Al", 1.653, 8.439, 24.64], ["Nb", 3.014, 5.884, 24.64], ["Nb", 3.014, 0.774, 24.64], ["Nb", 3.014, 10.994, 24.64], ["Al", 3.014, 4.425, 26.927], ["Al", 3.014, 14.644, 26.927], ["Al", 3.014, 9.534, 26.927], ["Al", 1.655, 1.87, 26.927], ["Al", 1.655, 12.089, 26.927], ["Al", 1.655, 6.98, 26.927], ["Al", 4.373, 1.87, 26.927], ["Al", 4.373, 12.089, 26.927], ["Al", 4.373, 6.98, 26.927], ["Nb", 0.294, 4.425, 26.927], ["Nb", 0.294, 14.644, 26.927], ["Nb", 0.294, 9.534, 26.927], ["Mo", 0.914, 1.261, 15.464], ["Mo", 5.412, 3.822, 15.459], ["Mo", 4.486, 6.377, 15.407], ["Mo", 3.671, 8.928, 15.443], ["Mo", 2.739, 11.521, 15.522], ["Mo", 1.846, 14.059, 15.37], ["Mo", 3.633, 1.294, 15.425], ["Mo", 2.672, 3.797, 15.393], ["Mo", 1.797, 6.379, 15.461], ["Mo", 0.911, 8.904, 15.454], ["Mo", 0.033, 11.572, 15.415], ["Mo", 4.541, 14.076, 15.412], ["Mo", 1.806, 2.561, 13.218], ["Mo", 0.889, 5.116, 13.212], ["Mo", 0.004, 7.661, 13.208], ["Mo", 4.538, 10.213, 13.239], ["Mo", 3.632, 12.767, 13.195], ["Mo", 2.724, 0.007, 13.195], ["Mo", 4.543, 2.55, 13.214], ["Mo", 3.618, 5.105, 13.211], ["Mo", 2.709, 7.662, 13.199], ["Mo", 1.823, 10.22, 13.231], ["Mo", 0.916, 12.77, 13.212], ["Mo", 0.004, 0.0, 13.198], ["Mo", 2.716, 3.832, 10.985], ["Mo", 1.813, 6.386, 10.977], ["Mo", 0.901, 8.947, 10.98], ["Mo", 0.008, 11.492, 10.978], ["Mo", 4.539, 14.049, 10.972], ["Mo", 3.63, 1.28, 10.98], ["Mo", -0.001, 3.835, 10.973], ["Mo", 4.534, 6.388, 10.977], ["Mo", 3.624, 8.941, 10.985], ["Mo", 2.726, 11.491, 10.983], ["Mo", 1.816, 14.052, 10.971], ["Mo", 0.906, 1.278, 10.968], ["Al", 2.927, 10.207, 17.795], ["Al", 3.256, 5.207, 17.608], ["Al", 2.892, 15.25, 17.582], ["Al", 1.803, 7.753, 17.782], ["Al", 1.728, 2.576, 17.682], ["Al", 1.448, 12.733, 17.704], ["Al", 4.554, 7.714, 17.748], ["Al", 4.447, 2.581, 17.68], ["Al", 4.165, 12.739, 17.718], ["Nb", 0.205, 10.208, 17.827], ["Nb", 0.536, 5.124, 17.766], ["Nb", 0.173, 15.272, 17.757], ["Al", 0.311, 8.758, 20.078], ["Al", 0.323, 3.642, 20.023], ["Al", 0.241, 13.858, 20.043], ["Al", 4.432, 6.231, 20.056], ["Al", 4.335, 1.118, 20.016], ["Al", 4.337, 11.33, 20.066], ["Al", 1.717, 6.233, 20.063], ["Al", 1.622, 1.096, 20.015], ["Al", 1.62, 11.341, 20.072], ["Nb", 3.03, 8.771, 20.083], ["Nb", 3.04, 3.679, 20.003], ["Nb", 2.966, 13.894, 20.041], ["Al", 3.031, 7.318, 22.36], ["Al", 3.01, 2.215, 22.323], ["Al", 2.997, 12.448, 22.35], ["Al", 1.662, 4.764, 22.342], ["Al", 1.635, 14.997, 22.333], ["Al", 1.656, 9.887, 22.359], ["Al", 4.386, 4.766, 22.335], ["Al", 4.359, 14.999, 22.336], ["Al", 4.38, 9.885, 22.358], ["Nb", 0.31, 7.32, 22.347], ["Nb", 0.289, 2.219, 22.324], ["Nb", 0.278, 12.437, 22.342]]}, "run_times": ["r²SCAN relaxation of a bulk crystal, in our DFT code (1 atoms): 4 s on 8 vCPUs (AMD EPYC).", "r²SCAN relaxation of a bulk crystal, in our DFT code (4 atoms): 16 s on 16 vCPUs (AMD EPYC).", "r²SCAN relaxation of the bulk crystals on their common plane lattice, in our DFT code (4 atoms): 50 s on 16 vCPUs (AMD EPYC).", "search for the stack's forms with the learned potentials PET-MAD-XS and PET-MAD, 2 runs (120 atoms): 327 to 418 s each on 16 vCPUs (AMD EPYC).", "r²SCAN relaxation of the stack, in our DFT code, 4 runs (120 atoms): 261 to 539 s each on 16 vCPUs (AMD EPYC).", "r²SCAN single point, in our DFT code (120 atoms): 52 s on one H100.", "r²SCAN relaxation of one of the parted halves, in our DFT code, 2 runs (60 atoms): 82 to 162 s each on 16 vCPUs (AMD EPYC, Intel Xeon).", "r²SCAN single point, in our DFT code, 2 runs (60 atoms): 907 to 2,065 s each on 16 vCPUs (Intel Xeon).", "PBEsol relaxation of a bulk crystal, in our DFT code (1 atoms): 6 s on 8 vCPUs (AMD EPYC).", "PBEsol relaxation of a bulk crystal, in our DFT code (4 atoms): 69 s on 16 vCPUs (Intel Xeon).", "PBEsol single point, in our DFT code, 2 runs (60 atoms): 326 to 384 s each on 16 vCPUs (AMD EPYC, Intel Xeon).", "RPBE relaxation of a bulk crystal, in our DFT code (1 atoms): 6 s on 8 vCPUs (AMD EPYC).", "RPBE relaxation of a bulk crystal, in our DFT code (4 atoms): 21 s on 16 vCPUs (AMD EPYC).", "RPBE single point, in our DFT code, 2 runs (60 atoms): 126 to 293 s each on 16 vCPUs (AMD EPYC).", "PBEsol single point, in our DFT code (120 atoms): 29 s on one H100.", "RPBE single point, in our DFT code (120 atoms): 32 s on one H100.", "r²SCAN transmission in our DFT code, 2 runs (240 atoms): 122 to 614 s each on one H100.", "PBEsol transmission in our DFT code (240 atoms): 98 s on one H100.", "LAK transmission in our DFT code (240 atoms): 166 s on one H100."]}